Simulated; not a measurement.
{"formula": "Sr2Au3In4Ga", "space_group": "P-4m2", "property": "orbital make-up of the electronic states", "method": {"name": "r²SCAN, with Löwdin's projections of the states", "program": "our DFT code", "known_error": "In our tests on 61 crystals, our DFT code and VASP agreed within 0.05 eV on a centre and 1 point on a share nine times in ten, but another choice of orbitals often changes a share by 10 to 60% of itself, and typically moves a centre by 0.1 eV, or by 0.3 for an early metal's d and 0.7 for a metal's p."}, "notes": ["Our DFT code projects the states on free atoms' orbitals, made orthogonal by Löwdin's method, and our own script averages over energy, so counts and shares are approximate.", "A shell's centre is the mean energy of the middle 80% of its filled states, over all its element's atoms, and its marks are the means around their 10% and 90% points. Its count includes its share of the bonds, so a formally empty shell has one too.", "Energies are from the Fermi level, and states are counted down to −12 eV, or −17 for In 5s, In 5p, Ga 4s and Ga 4p. A shell may have gaps between its marks, so its centre is a mean and needn't be a level. Weight in a distant band can pull a mark far out, and the centre too.", "Densities of states are of both spins, and are converged to about 5%, except beside narrow peaks and in dips. Those at the Fermi level are averaged over about 0.1 eV, so beside a steep edge they take in its tail.", "The rest of the states lies in shells that aren't named, such as most elements' outer s, or in no orbital, as between the atoms. Most metals' empty p shells aren't projected on, so their neighbours' counts and shares take in part of that weight.", "The empty d shell of Sr is projected on for the shares, and not for the counts.", "The d shell of Sr is wide enough to take in part of the neighbours' states, so its weight at the Fermi level can be too high.", "These states are calculated without spin–orbit coupling, which would split Au 5d and In 5p."], "values": {"filled_shells": {"Au 5d": {"electrons_per_atom": 9.6, "centre_eV": -4.83, "lower_mark_eV": -5.6, "upper_mark_eV": -3.8}, "In 5s": {"electrons_per_atom": 1.3, "centre_eV": -5.64, "lower_mark_eV": -8.5, "upper_mark_eV": -1.5}, "In 5p": {"electrons_per_atom": 2.4, "centre_eV": -2.82, "lower_mark_eV": -6.7, "upper_mark_eV": -0.4}, "Ga 4s": {"electrons_per_atom": 1.2, "centre_eV": -6.18, "lower_mark_eV": -9.0, "upper_mark_eV": -2.0}, "Ga 4p": {"electrons_per_atom": 2.3, "centre_eV": -3.07, "lower_mark_eV": -7.2, "upper_mark_eV": -0.6}}, "states_at_the_fermi_level_per_eV_per_atom": 0.42, "mean_states_per_eV_per_atom_in_ranges_from_the_fermi_level": {"−1.5 to 0 eV": 0.42, "−0.3 to 0 eV": 0.44, "0 to 0.3 eV": 0.4, "0 to 1.5 eV": 0.35}, "shares_at_the_fermi_level_percent": {"In 5p": 47, "Sr 4d": 22, "Ga 4p": 8, "Au 5d": 6, "In 5s": 5, "Ga 4s": 2, "the rest": 10}, "states_at_the_fermi_level_per_eV_per_atom_of_its_element": {"Sr 4d": 0.47, "Au 5d": 0.087, "In 5s": 0.051, "In 5p": 0.49, "Ga 4s": 0.067, "Ga 4p": 0.33}}, "structure": {"cell": {"a": 4.639, "c": 11.565}, "sites": [["Sr", "2g", 0, 0.5, 0.2452], ["Au", "1a", 0, 0, 0], ["Au", "2g", 0, 0.5, 0.6358], ["In", "1c", 0.5, 0.5, 0.5], ["In", "1d", 0, 0, 0.5], ["In", "2g", 0, 0.5, 0.8693], ["Ga", "1b", 0.5, 0.5, 0]], "relaxed_in": "r²SCAN", "starting_structure": "a calculated one from the Alexandria database"}, "ground_state": {"method": "r²SCAN", "program": "our DFT code", "energy_above_hull_meV_per_atom": 29, "magnetic_order": "none"}, "notes_on_the_results": {"notes": ["Within 1.5 eV of the Fermi level the density of states, per eV and atom and averaged over about 0.1 eV, is highest (0.52) at −0.45 eV. Within 1.5 eV of the Fermi level it is lowest (0.28) at +1.20 eV."]}, "run_times": {"this_property": ["Our DFT code, r²SCAN single point with density of states, 2 runs (10 atoms, 192 k-points, 1,176-point k-mesh for the density of states): 36 to 38 s each on 16 vCPUs.", "Of these, the runs added for the analysis of the shells (methods run: r²SCAN) used 10 vCPU-minutes.", "Of these, the runs added for the analysis of the Fermi level (methods run: r²SCAN) used 9.6 vCPU-minutes.", "A calculation may also rest on runs that weren't added for it."]}}